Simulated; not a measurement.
{"formula": "SrPtV2O8", "space_group": "P-3m1", "property": "electric field gradients and quadrupole couplings", "method": {"name": "r²SCAN", "program": "dft", "known_error": "In our tests on 74 crystals, 83 quadrupole couplings of various elements lay typically 10% from the measured ones, and within 25% four times in five, though small ones can be far off."}, "notes": ["The gradients are for atoms at rest. Vzz is the tensor's principal value of largest size. A coupling is the size of eQVzz/h, for the isotope's tabulated quadrupole moment Q (Stone, IAEA, INDC(NDS)-0833, 2021). A site's number counts its element's sites in the structure's order.", "Spin–orbit coupling is left out, which can move the gradients at and beside Pt. In our tests it moved some heavy elements' by next to nothing, and Bi's in Bi₂Se₃ by over half.", "The remaining notes are on the crystal's structure and ground state.", "In our tests on thirteen oxides of pentavalent V, the gap in r²SCAN was from 13% narrower than the measured one to 30% wider, and more often wider."], "values": {"sites": {"Sr": {"Vzz_1e21_V_per_m2": -10.8, "asymmetry": 0.0, "isotope": "87Sr", "quadrupole_coupling_size_MHz": 79.9, "highest_NQR_line_MHz": 13.3}, "Pt": {"Vzz_1e21_V_per_m2": null}, "V": {"Vzz_1e21_V_per_m2": 0.18, "asymmetry": 0.0, "Vzz_axis": "along c (towards a neighbouring O)", "isotope": "51V", "quadrupole_coupling_size_MHz": 0.226, "highest_NQR_line_MHz": 0.048}, "O1": {"Vzz_1e21_V_per_m2": 1.23, "asymmetry": 0.0, "isotope": "17O", "quadrupole_coupling_size_MHz": 0.759, "highest_NQR_line_MHz": 0.228}, "O2": {"Vzz_1e21_V_per_m2": 10.8, "asymmetry": 0.11, "isotope": "17O", "quadrupole_coupling_size_MHz": 6.7, "highest_NQR_line_MHz": 2.01}}}, "structure": {"cell": {"a": 5.497, "c": 6.803}, "sites": [["Sr", "1a", 0, 0, 0], ["Pt", "1b", 0, 0, 0.5], ["V", "2d", "1/3", "2/3", 0.2453], ["O", "2d", "1/3", "2/3", 0.005], ["O", "6i", 0.1587, 0.8413, 0.3152]], "relaxed_in": "r²SCAN", "starting_structure": "a calculated one from the Alexandria database"}, "ground_state": {"method": "r²SCAN", "program": "dft", "energy_above_hull_meV_per_atom": 51, "magnetic_order": "none"}, "notes_on_the_results": {"notes": ["In 10²¹ V/m², Vzz comes out as −2.82 (asymmetry 0.00) at Pt. That isn't given as a value, since it's what is left of large parts that cancel, on which our codes have disagreed.", "By Löwdin's projections, V's d orbitals hold 3.30 electrons, and dxy + dx²−y² − (dxz + dyz)/2 − dz² is −0.13, with z along the axis of Vzz. These counts move charge from anions to cations, so they compare only between sites with like neighbours, and to about 0.03 electron. A positive imbalance makes Vzz more positive, but uneven p orbitals, which aren't counted, often outweigh it."]}, "run_times": {"this_property": ["r²SCAN single point with electric field gradients (12 atoms, 288 k-points): 10 s on 4 vCPUs (AMD EPYC).", "r²SCAN single point (12 atoms, 288 k-points): 13 s on 4 vCPUs (AMD EPYC).", "Together these used 92 vCPU-seconds."]}}